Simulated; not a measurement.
{"formula": "K2SnO2", "space_group": "P2_12_12_1", "property": "shifts of the vibrations at Γ with pressure", "method": {"name": "harmonic modes at Γ, from force constants by perturbation theory in r²SCAN, in cells with 2% less and more volume, with the shape and atoms relaxed", "program": "The DFT code, with our own scripts for the modes and their slopes", "known_error": "In our tests on 14 insulators without moments, half of 62 measured slopes, all under 10 cm⁻¹ per GPa, were met within 0.4, and nine in ten within 1.1."}, "notes": ["A Grüneisen parameter is −d ln ν/d ln V, and a slope is that times the frequency over the bulk modulus, both at zero pressure and 0 K.", "Under 50 cm⁻¹ neither a Grüneisen parameter nor a slope counts as a value, since a small error in the forces can change them much.", "In our tests, two codes' Grüneisen parameters differed by up to 0.15 for lines above 170 cm⁻¹, and mostly by up to 0.4 for those from 90 to 150, and none under 90 was compared. For a line near 90 cm⁻¹ that pressure softens fast, they were −5.9 and −4.4.", "Polar modes are taken at their transverse frequencies.", "The values leave out spin–orbit coupling.", "The remaining notes are on the crystal's structure and ground state.", "The gap in r²SCAN is typically 20 to 30% too narrow, by our tests."], "structure": {"cell": {"a": 5.574, "b": 7.226, "c": 10.799}, "sites": [["K", "4a", -0.0007, 0.1367, 0.2372], ["K", "4a", 0.0068, 0.1129, 0.9176], ["Sn", "4a", 0.0092, 0.608, 0.94], ["O", "4a", 0.0132, 0.4091, 0.0694], ["O", "4a", 0.1308, 0.3159, 0.4487]], "relaxed_in": "r²SCAN", "starting_structure": "a calculated one from the Materials Cloud three-dimensional crystals database, as copied in the data set Massive Atomic Diversity"}, "values": {"highest_mode_slope_cm-1_per_GPa": 4.8, "highest_mode_gruneisen_parameter": 0.19, "least_gruneisen_parameter_of_modes_from_50_cm-1": -0.2, "modes": [{"frequency_cm-1": 41, "symmetry": "A", "allowed_in": "Raman", "gruneisen_parameter": null, "slope_cm-1_per_GPa": null, "kinetic_energy_and_motion": "Sn 65%, K 20%, O 15%"}, {"frequency_cm-1": 46, "symmetry": "B1", "allowed_in": "Raman and infrared", "gruneisen_parameter": null, "slope_cm-1_per_GPa": null, "kinetic_energy_and_motion": "Sn 72%, K 15%"}, {"frequency_cm-1": 54, "symmetry": "B2", "allowed_in": "Raman and infrared", "gruneisen_parameter": 6.8, "slope_cm-1_per_GPa": 15.0, "kinetic_energy_and_motion": "K 48%, Sn 40%"}, {"frequency_cm-1": 64, "symmetry": "A", "allowed_in": "Raman", "gruneisen_parameter": 3.5, "slope_cm-1_per_GPa": 8.9, "kinetic_energy_and_motion": "K 84%"}, {"frequency_cm-1": 68, "symmetry": "B3", "allowed_in": "Raman and infrared", "gruneisen_parameter": -0.2, "slope_cm-1_per_GPa": -0.5, "kinetic_energy_and_motion": "K 40%, Sn 37%, O 23%"}, {"frequency_cm-1": 75, "symmetry": "B2", "allowed_in": "Raman and infrared", "gruneisen_parameter": 2.0, "slope_cm-1_per_GPa": 6.1, "kinetic_energy_and_motion": "K 97%"}, {"frequency_cm-1": 75, "symmetry": "B1", "allowed_in": "Raman and infrared", "gruneisen_parameter": 1.4, "slope_cm-1_per_GPa": 4.3, "kinetic_energy_and_motion": "K 98%"}, {"frequency_cm-1": 77, "symmetry": "A", "allowed_in": "Raman", "gruneisen_parameter": -0.1, "slope_cm-1_per_GPa": -0.2, "kinetic_energy_and_motion": "K 51%, Sn 26%, O 22%"}, {"frequency_cm-1": 81, "symmetry": "A", "allowed_in": "Raman", "gruneisen_parameter": 2.0, "slope_cm-1_per_GPa": 6.6, "kinetic_energy_and_motion": "K 80%, Sn 15%"}, {"frequency_cm-1": 85, "symmetry": "B3", "allowed_in": "Raman and infrared", "gruneisen_parameter": 1.2, "slope_cm-1_per_GPa": 4.2, "kinetic_energy_and_motion": "K 51%, Sn 35%"}, {"frequency_cm-1": 97, "symmetry": "B2", "allowed_in": "Raman and infrared", "gruneisen_parameter": 1.9, "slope_cm-1_per_GPa": 7.3, "kinetic_energy_and_motion": "Sn 48%, K 40%"}, {"frequency_cm-1": 99, "symmetry": "B3", "allowed_in": "Raman and infrared", "gruneisen_parameter": 1.3, "slope_cm-1_per_GPa": 5.1, "kinetic_energy_and_motion": "K 70%, Sn 22%"}, {"frequency_cm-1": 101, "symmetry": "A", "allowed_in": "Raman", "gruneisen_parameter": 0.8, "slope_cm-1_per_GPa": 3.5, "kinetic_energy_and_motion": "Sn 46%, K 42%"}, {"frequency_cm-1": 102, "symmetry": "B1", "allowed_in": "Raman and infrared", "gruneisen_parameter": 1.1, "slope_cm-1_per_GPa": 4.7, "kinetic_energy_and_motion": "K 69%, O 18%"}, {"frequency_cm-1": 103, "symmetry": "B3", "allowed_in": "Raman and infrared", "gruneisen_parameter": 1.0, "slope_cm-1_per_GPa": 4.2, "kinetic_energy_and_motion": "Sn 48%, K 43%"}, {"frequency_cm-1": 114, "symmetry": "B2", "allowed_in": "Raman and infrared", "gruneisen_parameter": 0.5, "slope_cm-1_per_GPa": 2.3, "kinetic_energy_and_motion": "K 79%"}, {"frequency_cm-1": 118, "symmetry": "A", "allowed_in": "Raman", "gruneisen_parameter": 1.1, "slope_cm-1_per_GPa": 5.3, "kinetic_energy_and_motion": "K 55%, Sn 34%"}, {"frequency_cm-1": 119, "symmetry": "B2", "allowed_in": "Raman and infrared", "gruneisen_parameter": 0.9, "slope_cm-1_per_GPa": 4.5, "kinetic_energy_and_motion": "K 79%, Sn 16%"}, {"frequency_cm-1": 123, "symmetry": "B1", "allowed_in": "Raman and infrared", "gruneisen_parameter": 0.3, "slope_cm-1_per_GPa": 1.6, "kinetic_energy_and_motion": "K 58%, Sn 34%"}, {"frequency_cm-1": 130, "symmetry": "A", "allowed_in": "Raman", "gruneisen_parameter": 1.2, "slope_cm-1_per_GPa": 6.4, "kinetic_energy_and_motion": "K 81%"}, {"frequency_cm-1": 130, "symmetry": "B2", "allowed_in": "Raman and infrared", "gruneisen_parameter": 0.5, "slope_cm-1_per_GPa": 2.5, "kinetic_energy_and_motion": "K 68%, Sn 23%"}, {"frequency_cm-1": 134, "symmetry": "B1", "allowed_in": "Raman and infrared", "gruneisen_parameter": 1.4, "slope_cm-1_per_GPa": 7.7, "kinetic_energy_and_motion": "K 85%"}, {"frequency_cm-1": 135, "symmetry": "B3", "allowed_in": "Raman and infrared", "gruneisen_parameter": 0.8, "slope_cm-1_per_GPa": 4.4, "kinetic_energy_and_motion": "K 81%, Sn 16%"}, {"frequency_cm-1": 144, "symmetry": "A", "allowed_in": "Raman", "gruneisen_parameter": 1.5, "slope_cm-1_per_GPa": 8.9, "kinetic_energy_and_motion": "K 84%"}, {"frequency_cm-1": 145, "symmetry": "B1", "allowed_in": "Raman and infrared", "gruneisen_parameter": 1.0, "slope_cm-1_per_GPa": 5.6, "kinetic_energy_and_motion": "K 67%, Sn 25%"}, {"frequency_cm-1": 151, "symmetry": "B3", "allowed_in": "Raman and infrared", "gruneisen_parameter": 1.3, "slope_cm-1_per_GPa": 8.2, "kinetic_energy_and_motion": "K 69%, Sn 18%"}, {"frequency_cm-1": 156, "symmetry": "B3", "allowed_in": "Raman and infrared", "gruneisen_parameter": 1.1, "slope_cm-1_per_GPa": 7.3, "kinetic_energy_and_motion": "K 97%"}, {"frequency_cm-1": 162, "symmetry": "B2", "allowed_in": "Raman and infrared", "gruneisen_parameter": 0.7, "slope_cm-1_per_GPa": 4.6, "kinetic_energy_and_motion": "K 62%, Sn 32%"}, {"frequency_cm-1": 167, "symmetry": "B2", "allowed_in": "Raman and infrared", "gruneisen_parameter": 1.2, "slope_cm-1_per_GPa": 8.0, "kinetic_energy_and_motion": "K 66%, Sn 24%"}, {"frequency_cm-1": 170, "symmetry": "B1", "allowed_in": "Raman and infrared", "gruneisen_parameter": 1.35, "slope_cm-1_per_GPa": 9.3, "kinetic_energy_and_motion": "K 54%, Sn 32%"}, {"frequency_cm-1": 173, "symmetry": "A", "allowed_in": "Raman", "gruneisen_parameter": 0.75, "slope_cm-1_per_GPa": 5.2, "kinetic_energy_and_motion": "K 55%, O 29%, Sn 16%"}, {"frequency_cm-1": 179, "symmetry": "B3", "allowed_in": "Raman and infrared", "gruneisen_parameter": 1.34, "slope_cm-1_per_GPa": 9.8, "kinetic_energy_and_motion": "O 67%, K 33%"}, {"frequency_cm-1": 181, "symmetry": "B1", "allowed_in": "Raman and infrared", "gruneisen_parameter": 0.92, "slope_cm-1_per_GPa": 6.8, "kinetic_energy_and_motion": "K 88%"}, {"frequency_cm-1": 181, "symmetry": "A", "allowed_in": "Raman", "gruneisen_parameter": 1.28, "slope_cm-1_per_GPa": 9.5, "kinetic_energy_and_motion": "O 50%, K 42%"}, {"frequency_cm-1": 193, "symmetry": "B3", "allowed_in": "Raman and infrared", "gruneisen_parameter": 0.81, "slope_cm-1_per_GPa": 6.4, "kinetic_energy_and_motion": "K 72%, Sn 20%"}, {"frequency_cm-1": 205, "symmetry": "B2", "allowed_in": "Raman and infrared", "gruneisen_parameter": 1.07, "slope_cm-1_per_GPa": 8.9, "kinetic_energy_and_motion": "O 72%, K 23%"}, {"frequency_cm-1": 207, "symmetry": "B1", "allowed_in": "Raman and infrared", "gruneisen_parameter": 1.06, "slope_cm-1_per_GPa": 8.9, "kinetic_energy_and_motion": "O 67%, K 28%"}, {"frequency_cm-1": 244, "symmetry": "B1", "allowed_in": "Raman and infrared", "gruneisen_parameter": 0.85, "slope_cm-1_per_GPa": 8.4, "kinetic_energy_and_motion": "O 88%"}, {"frequency_cm-1": 244, "symmetry": "B2", "allowed_in": "Raman and infrared", "gruneisen_parameter": 0.82, "slope_cm-1_per_GPa": 8.2, "kinetic_energy_and_motion": "O 89%"}, {"frequency_cm-1": 264, "symmetry": "A", "allowed_in": "Raman", "gruneisen_parameter": 0.74, "slope_cm-1_per_GPa": 8.0, "kinetic_energy_and_motion": "O 90%"}, {"frequency_cm-1": 266, "symmetry": "B3", "allowed_in": "Raman and infrared", "gruneisen_parameter": 0.72, "slope_cm-1_per_GPa": 7.7, "kinetic_energy_and_motion": "O 91%"}, {"frequency_cm-1": 296, "symmetry": "A", "allowed_in": "Raman", "gruneisen_parameter": 0.72, "slope_cm-1_per_GPa": 8.6, "kinetic_energy_and_motion": "O 92%"}, {"frequency_cm-1": 304, "symmetry": "B3", "allowed_in": "Raman and infrared", "gruneisen_parameter": 0.75, "slope_cm-1_per_GPa": 9.2, "kinetic_energy_and_motion": "O 89%"}, {"frequency_cm-1": 323, "symmetry": "B1", "allowed_in": "Raman and infrared", "gruneisen_parameter": 0.61, "slope_cm-1_per_GPa": 7.9, "kinetic_energy_and_motion": "O 92%"}, {"frequency_cm-1": 327, "symmetry": "B3", "allowed_in": "Raman and infrared", "gruneisen_parameter": 0.85, "slope_cm-1_per_GPa": 11.3, "kinetic_energy_and_motion": "O 77%, Sn 22%"}, {"frequency_cm-1": 329, "symmetry": "B2", "allowed_in": "Raman and infrared", "gruneisen_parameter": 0.64, "slope_cm-1_per_GPa": 8.5, "kinetic_energy_and_motion": "O 92%"}, {"frequency_cm-1": 331, "symmetry": "A", "allowed_in": "Raman", "gruneisen_parameter": 0.89, "slope_cm-1_per_GPa": 12.0, "kinetic_energy_and_motion": "O 77%, Sn 22%"}, {"frequency_cm-1": 385, "symmetry": "B1", "allowed_in": "Raman and infrared", "gruneisen_parameter": 0.58, "slope_cm-1_per_GPa": 9.0, "kinetic_energy_and_motion": "O 85%"}, {"frequency_cm-1": 397, "symmetry": "B2", "allowed_in": "Raman and infrared", "gruneisen_parameter": 0.65, "slope_cm-1_per_GPa": 10.5, "kinetic_energy_and_motion": "O 86%"}, {"frequency_cm-1": 488, "symmetry": "A", "allowed_in": "Raman", "gruneisen_parameter": 0.08, "slope_cm-1_per_GPa": 1.5, "kinetic_energy_and_motion": "O 93%; stretches Sn–O"}, {"frequency_cm-1": 489, "symmetry": "B3", "allowed_in": "Raman and infrared", "gruneisen_parameter": 0.08, "slope_cm-1_per_GPa": 1.6, "kinetic_energy_and_motion": "O 93%; stretches Sn–O"}, {"frequency_cm-1": 509, "symmetry": "B1", "allowed_in": "Raman and infrared", "gruneisen_parameter": 0.22, "slope_cm-1_per_GPa": 4.6, "kinetic_energy_and_motion": "O 88%; stretches Sn–O"}, {"frequency_cm-1": 514, "symmetry": "B2", "allowed_in": "Raman and infrared", "gruneisen_parameter": 0.11, "slope_cm-1_per_GPa": 2.4, "kinetic_energy_and_motion": "O 90%; stretches Sn–O"}, {"frequency_cm-1": 563, "symmetry": "A", "allowed_in": "Raman", "gruneisen_parameter": 0.39, "slope_cm-1_per_GPa": 9.0, "kinetic_energy_and_motion": "O 90%; stretches Sn–O"}, {"frequency_cm-1": 569, "symmetry": "B3", "allowed_in": "Raman and infrared", "gruneisen_parameter": 0.37, "slope_cm-1_per_GPa": 8.5, "kinetic_energy_and_motion": "O 90%; stretches Sn–O"}, {"frequency_cm-1": 596, "symmetry": "B1", "allowed_in": "Raman and infrared", "gruneisen_parameter": 0.11, "slope_cm-1_per_GPa": 2.7, "kinetic_energy_and_motion": "O 94%; stretches Sn–O"}, {"frequency_cm-1": 619, "symmetry": "B2", "allowed_in": "Raman and infrared", "gruneisen_parameter": 0.19, "slope_cm-1_per_GPa": 4.8, "kinetic_energy_and_motion": "O 93%; stretches Sn–O"}], "bulk_modulus_GPa": 25, "percent_change_of_axes_for_1_percent_of_volume": {"a": 0.33, "b": 0.25, "c": 0.42}}, "ground_state": {"method": "r²SCAN", "program": "dft", "energy_above_hull_meV_per_atom": 0, "magnetic_order": "none"}, "notes_on_the_results": {"notes": ["A separate calculation of its harmonic spectrum, by frozen waves, found no imaginary mode at its own wavevectors."]}, "run_times": {"this_property": ["r²SCAN relaxation in a fixed cell, 6 runs (20 atoms, 96 k-points): from 16 s (3 steps) to 44 s (5 steps) on 16 vCPUs (AMD EPYC), summing to 3.2 min.", "r²SCAN DFPT Γ-point phonons with their ground state, 3 runs (20 atoms, 36 k-points): 42 s to 3.7 min each on 16 vCPUs, summing to 6.2 min.", "Together these used 2.5 vCPU-hours."]}}